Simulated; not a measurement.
{"formula": "NbFeRuSn", "space_group": "F-43m", "property": "plasma frequency and Fermi velocity", "method": {"name": "r²SCAN", "program": "The DFT code and BoltzTraP2 26.3.1", "known_error": "In our tests on 28 metals, its plasma frequencies missed the measured ones by 13% in the median and were mostly too high, most of all in the magnets Fe and FeSn, at 1.7 and 2.6 times the measured."}, "notes": ["BoltzTraP2 interpolated the bands from 396 irreducible k-points. The sums over the Fermi surface are at 300 K, without spin–orbit coupling, averaged over magnetic domains. The plasma frequency is Drude's, unscreened. All electrons are taken to have one mean free path λ, which isn't calculated. Correlations that make electrons heavier are left out.", "These are the figures of the magnetic order that is given, and can change much with that order.", "The remaining notes are on the crystal's structure and ground state.", "r²SCAN puts the magnetic metals Cr, Fe and Co too low in energy beside many of their compounds, so one that has been made can seem unstable, most of all where that element is among its competing phases.", "r²SCAN can give a metal moments that are too large, or that the real one lacks, and can choose the wrong order."], "caution": "The crystal's structure or ground state is in some doubt; see the notes after the results.", "values": {"plasma_frequency_eV": 2.52, "rms_fermi_velocity_1e5_m_per_s": 3.47, "resistivity_times_mean_free_path_1e-16_ohm_m2": 27.8}, "structure": {"cell": {"a": 6.3}, "sites": [["Nb", "4a", 0, 0, 0], ["Fe", "4c", 0.25, 0.25, 0.25], ["Ru", "4d", 0.75, 0.75, 0.75], ["Sn", "4b", 0.5, 0.5, 0.5]], "relaxed_in": "r²SCAN", "starting_structure": "a calculated one from the Open Quantum Materials Database"}, "ground_state": {"method": "r²SCAN", "program": "dft", "energy_above_hull_meV_per_atom": 74, "magnetic_order": "antiferromagnetic"}, "notes_on_the_results": {"notes": ["On their own k-mesh, these sums have 0.31 states per eV and atom at the Fermi level.", "The remaining notes are on the crystal's structure and ground state.", "In its magnetic order, a distortion strains the crystal by up to 1.3%, which is averaged out in the structure that is given."]}, "run_times": {"this_property": ["r²SCAN single point with band energies, 5 runs (8 atoms, 720 k-points, spin-polarised): from 13 s (bands at 72 k-points) to 88 s (bands at 396 k-points) on 16 vCPUs, summing to 2.8 min.", "BoltzTraP2, band interpolation and Boltzmann transport, 3 runs (8 atoms, 10 bands): from 7 s (72 irreducible k-points) to 8 s (396 irreducible k-points) on 4 vCPUs (AMD EPYC), summing to 22 s.", "Together these used 47 vCPU-minutes."]}}